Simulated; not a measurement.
{"formula": "ScCu3", "space_group": "R-3m", "property": "electric field gradients and quadrupole couplings", "method": {"name": "r²SCAN", "program": "dft", "known_error": "In our tests on 74 crystals, 83 quadrupole couplings of various elements lay typically 10% from the measured ones, and within 25% four times in five, though small ones can be far off."}, "notes": ["The gradients are for atoms at rest. Vzz is the tensor's principal value of largest size. A coupling is the size of eQVzz/h, for the isotope's tabulated quadrupole moment Q (Stone, IAEA, INDC(NDS)-0833, 2021). A site's number counts its element's sites in the structure's order."], "caution": "Some of these results are doubtful; see the notes after them.", "structure": {"cell": {"a": 4.915, "c": 24.341}, "sites": [["Sc", "3a", 0, 0, 0], ["Sc", "6c", 0, 0, 0.1413], ["Cu", "3b", 0, 0, 0.5], ["Cu", "6c", 0, 0, 0.3329], ["Cu", "18h", 0.1657, 0.8343, 0.2498]], "relaxed_in": "r²SCAN", "starting_structure": "a calculated one from the Open Quantum Materials Database"}, "values": {"sites": {"Sc1": {"Vzz_1e21_V_per_m2": 2.59, "asymmetry": 0.0, "isotope": "45Sc", "quadrupole_coupling_size_MHz": 13.8, "highest_NQR_line_MHz": 2.95}, "Sc2": {"Vzz_1e21_V_per_m2": -0.04, "asymmetry": 0.0, "isotope": "45Sc", "quadrupole_coupling_size_MHz": 0.218, "highest_NQR_line_MHz": 0.047}, "Cu1": {"Vzz_1e21_V_per_m2": -4.05, "asymmetry": 0.0, "Vzz_axis": "along c", "isotope": "63Cu", "quadrupole_coupling_size_MHz": 21.5, "highest_NQR_line_MHz": 10.8}, "Cu2": {"Vzz_1e21_V_per_m2": -3.02, "asymmetry": 0.0, "Vzz_axis": "along c", "isotope": "63Cu", "quadrupole_coupling_size_MHz": 16.1, "highest_NQR_line_MHz": 8.03}, "Cu3": {"Vzz_1e21_V_per_m2": 3.94, "asymmetry": 0.78, "Vzz_axis": "at right angles to c", "isotope": "63Cu", "quadrupole_coupling_size_MHz": 21.0, "highest_NQR_line_MHz": 11.5}}}, "ground_state": {"method": "r²SCAN", "program": "dft", "energy_above_hull_meV_per_atom": 32, "magnetic_order": "none"}, "notes_on_the_results": {"notes": ["At Cu2, a coarser mesh of k-points changes the gradient by 5%.", "By Löwdin's projections, Cu1's d orbitals hold 9.72 electrons, and dxy + dx²−y² − (dxz + dyz)/2 − dz² is −0.02, with z along the axis of Vzz; Cu2's d orbitals hold 9.75 electrons, and dxy + dx²−y² − (dxz + dyz)/2 − dz² is 0.00, with z along the axis of Vzz; Cu3's d orbitals hold 9.74 electrons, and dxy + dx²−y² − (dxz + dyz)/2 − dz² is +0.01, with z along the axis of Vzz. These counts move charge from anions to cations, so they compare only between sites with like neighbours, and to about 0.03 electron. A positive imbalance makes Vzz more positive, but uneven p orbitals, which aren't counted, often outweigh it.", "At Sc1 and Sc2, a coarser mesh of k-points may change the gradient by up to a quarter, or by 0.04 × 10²¹ V/m² where it is small."]}, "run_times": {"this_property": ["r²SCAN single point with electric field gradients (12 atoms, 1,323 k-points): 34 s on 16 vCPUs (Intel Xeon).", "r²SCAN single point with electric field gradients (12 atoms, 500 k-points): 56 s on 4 vCPUs (Intel Xeon).", "r²SCAN single point (12 atoms, 500 k-points): 80 s on 4 vCPUs (Intel Xeon).", "Together these used 18 vCPU-minutes."]}}